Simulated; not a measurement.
{"formula": "C11H15N3O6", "space_group": "P-1", "property": "electric field gradients and quadrupole couplings", "method": {"name": "r²SCAN+rVV10", "program": "dft", "known_error": "In our tests on 74 crystals, 83 quadrupole couplings of various elements lay typically 10% from the measured ones, and within 25% four times in five, though small ones can be far off."}, "notes": ["The gradients are for atoms at rest. Vzz is the tensor's principal value of largest size. A coupling is the size of eQVzz/h, for the isotope's tabulated quadrupole moment Q (Stone, IAEA, INDC(NDS)-0833, 2021). A site's number counts its element's sites in the structure's order.", "Our tests had no ²H, and no ¹⁴N in a molecule. Where water or a CH₃, NH₃ or NH₄ group turns, a measured coupling is an average, and can be far smaller."], "caution": "Some of these results are doubtful; see the notes after them.", "structure": {"cell": {"a": 6.86, "b": 8.056, "c": 11.199, "alpha": 90.05, "beta": 85.92, "gamma": 80.09}, "sites": [["C", "2i", 0.0704, 0.29, 0.4232], ["C", "2i", 0.0789, 0.8077, 0.3911], ["C", "2i", 0.0772, 0.7792, 0.5134], ["C", "2i", 0.0709, 0.2402, 0.6705], ["C", "2i", 0.1782, 0.5974, 0.069], ["C", "2i", 0.2221, 0.3322, 0.4853], ["C", "2i", 0.2213, 0.3102, 0.6092], ["C", "2i", 0.3314, 0.6806, 0.0871], ["C", "2i", 0.3556, 0.3939, 0.8064], ["C", "2i", 0.3837, 0.3658, 0.6712], ["C", "2i", 0.3893, 0.4273, 0.1634], ["H", "2i", 0.0646, 0.31, 0.328], ["H", "2i", 0.0452, 0.641, 0.0241], ["H", "2i", 0.0707, 0.2197, 0.7658], ["H", "2i", 0.1082, 0.9539, 0.8773], ["H", "2i", 0.1432, 0.2396, 0.1233], ["H", "2i", 0.1977, 0.8609, 0.3456], ["H", "2i", 0.1921, 0.0444, 0.9808], ["H", "2i", 0.2384, 0.0708, 0.1804], ["H", "2i", 0.2339, 0.4999, 0.8251], ["H", "2i", 0.3389, 0.388, 0.4397], ["H", "2i", 0.3134, 0.2839, 0.8511], ["H", "2i", 0.3592, 0.8035, 0.0612], ["H", "2i", 0.4296, 0.9973, 0.7968], ["H", "2i", 0.4661, 0.319, 0.2078], ["H", "2i", 0.4807, 0.0268, 0.3344], ["O", "2i", 0.1332, 0.118, 0.1287], ["O", "2i", 0.2204, 0.0062, 0.897], ["O", "2i", 0.2631, 0.7577, 0.6776], ["O", "2i", 0.3434, 0.9158, 0.5327], ["O", "2i", 0.4521, 0.9918, 0.2556], ["O", "2i", 0.4689, 0.6037, 0.3848], ["N", "2i", 0.2156, 0.4387, 0.1172], ["N", "2i", 0.2391, 0.8203, 0.5786], ["N", "2i", 0.4657, 0.5701, 0.1464]], "relaxed_in": "r²SCAN+rVV10", "starting_structure": "a measured one from the Crystallography Open Database"}, "values": {"sites": {"C1": {"Vzz_1e21_V_per_m2": 3.26, "asymmetry": 0.3}, "C2": {"Vzz_1e21_V_per_m2": 3.4, "asymmetry": 0.31}, "C3": {"Vzz_1e21_V_per_m2": -3.28, "asymmetry": 0.56}, "C4": {"Vzz_1e21_V_per_m2": 3.43, "asymmetry": 0.15}, "C5": {"Vzz_1e21_V_per_m2": -1.72, "asymmetry": 0.07}, "C6": {"Vzz_1e21_V_per_m2": 3.67, "asymmetry": 0.22}, "C7": {"Vzz_1e21_V_per_m2": 2.79, "asymmetry": 0.38}, "C8": {"Vzz_1e21_V_per_m2": -2.42, "asymmetry": 0.56}, "C9": {"Vzz_1e21_V_per_m2": 3.17, "asymmetry": 0.23}, "C10": {"Vzz_1e21_V_per_m2": 4.88, "asymmetry": 0.07}, "C11": {"Vzz_1e21_V_per_m2": -2.11, "asymmetry": 0.17}, "H1": {"Vzz_1e21_V_per_m2": 2.84, "asymmetry": 0.04, "isotope": "2H", "quadrupole_coupling_size_MHz": 0.196, "highest_NQR_line_MHz": 0.149}, "H2": {"Vzz_1e21_V_per_m2": 2.96, "asymmetry": 0.09, "isotope": "2H", "quadrupole_coupling_size_MHz": 0.204, "highest_NQR_line_MHz": 0.158}, "H3": {"Vzz_1e21_V_per_m2": 2.81, "asymmetry": 0.09, "isotope": "2H", "quadrupole_coupling_size_MHz": 0.194, "highest_NQR_line_MHz": 0.15}, "H4": {"Vzz_1e21_V_per_m2": 3.59, "asymmetry": 0.12, "isotope": "2H", "quadrupole_coupling_size_MHz": 0.248, "highest_NQR_line_MHz": 0.193}, "H5": {"Vzz_1e21_V_per_m2": 2.82, "asymmetry": 0.16, "isotope": "2H", "quadrupole_coupling_size_MHz": 0.195, "highest_NQR_line_MHz": 0.154}, "H6": {"Vzz_1e21_V_per_m2": 2.78, "asymmetry": 0.05, "isotope": "2H", "quadrupole_coupling_size_MHz": 0.192, "highest_NQR_line_MHz": 0.147}, "H7": {"Vzz_1e21_V_per_m2": 3.27, "asymmetry": 0.13, "isotope": "2H", "quadrupole_coupling_size_MHz": 0.226, "highest_NQR_line_MHz": 0.177}, "H8": {"Vzz_1e21_V_per_m2": 3.29, "asymmetry": 0.11, "isotope": "2H", "quadrupole_coupling_size_MHz": 0.227, "highest_NQR_line_MHz": 0.177}, "H9": {"Vzz_1e21_V_per_m2": 2.64, "asymmetry": 0.08, "isotope": "2H", "quadrupole_coupling_size_MHz": 0.183, "highest_NQR_line_MHz": 0.14}, "H10": {"Vzz_1e21_V_per_m2": 2.77, "asymmetry": 0.05, "isotope": "2H", "quadrupole_coupling_size_MHz": 0.191, "highest_NQR_line_MHz": 0.146}, "H11": {"Vzz_1e21_V_per_m2": 2.65, "asymmetry": 0.1, "isotope": "2H", "quadrupole_coupling_size_MHz": 0.183, "highest_NQR_line_MHz": 0.142}, "H12": {"Vzz_1e21_V_per_m2": 2.98, "asymmetry": 0.1, "isotope": "2H", "quadrupole_coupling_size_MHz": 0.206, "highest_NQR_line_MHz": 0.16}, "H13": {"Vzz_1e21_V_per_m2": 3.27, "asymmetry": 0.14, "isotope": "2H", "quadrupole_coupling_size_MHz": 0.226, "highest_NQR_line_MHz": 0.177}, "H14": {"Vzz_1e21_V_per_m2": 2.82, "asymmetry": 0.11, "isotope": "2H", "quadrupole_coupling_size_MHz": 0.195, "highest_NQR_line_MHz": 0.151}, "H15": {"Vzz_1e21_V_per_m2": 4.01, "asymmetry": 0.1, "isotope": "2H", "quadrupole_coupling_size_MHz": 0.277, "highest_NQR_line_MHz": 0.215}, "O1": {"Vzz_1e21_V_per_m2": -11.9, "asymmetry": 0.84, "isotope": "17O", "quadrupole_coupling_size_MHz": 7.36, "highest_NQR_line_MHz": 2.0}, "O2": {"Vzz_1e21_V_per_m2": -13.6, "asymmetry": 0.78, "isotope": "17O", "quadrupole_coupling_size_MHz": 8.42, "highest_NQR_line_MHz": 2.31}, "O3": {"Vzz_1e21_V_per_m2": -22.0, "asymmetry": 0.68, "isotope": "17O", "quadrupole_coupling_size_MHz": 13.6, "highest_NQR_line_MHz": 3.81}, "O4": {"Vzz_1e21_V_per_m2": -21.5, "asymmetry": 0.7, "isotope": "17O", "quadrupole_coupling_size_MHz": 13.3, "highest_NQR_line_MHz": 3.69}, "O5": {"Vzz_1e21_V_per_m2": -13.7, "asymmetry": 0.83, "isotope": "17O", "quadrupole_coupling_size_MHz": 8.47, "highest_NQR_line_MHz": 2.3}, "O6": {"Vzz_1e21_V_per_m2": -17.9, "asymmetry": 0.33, "isotope": "17O", "quadrupole_coupling_size_MHz": 11.1, "highest_NQR_line_MHz": 3.26}, "N1": {"Vzz_1e21_V_per_m2": -6.71, "asymmetry": 0.21, "Vzz_axis": "at 51° to its shortest bond (to C)", "isotope": "14N", "quadrupole_coupling_size_MHz": 3.32, "highest_NQR_line_MHz": 2.66}, "N2": {"Vzz_1e21_V_per_m2": -2.65, "asymmetry": 0.08, "Vzz_axis": "at 61° to its shortest bond (to O)", "isotope": "14N", "quadrupole_coupling_size_MHz": 1.31, "highest_NQR_line_MHz": 1.01}, "N3": {"Vzz_1e21_V_per_m2": -5.41, "asymmetry": 0.26, "Vzz_axis": "at 87° to its shortest bond (to C)", "isotope": "14N", "quadrupole_coupling_size_MHz": 2.67, "highest_NQR_line_MHz": 2.17}}}, "ground_state": {"method": "r²SCAN+rVV10", "program": "dft", "energy_above_hull_meV_per_atom": 281, "magnetic_order": "none"}, "notes_on_the_results": {"notes": ["By Löwdin's projections, N1's p orbital along the axis of Vzz holds 1.53 electrons, and the two across it 1.21 each on average; N2's p orbital along the axis of Vzz holds 1.13 electrons, and the two across it 1.05 each on average; N3's p orbital along the axis of Vzz holds 1.47 electrons, and the two across it 1.19 each on average. These counts move charge from anions to cations, so they compare only between sites with like neighbours, and to about 0.03 electron. In our tests such counts followed large changes of a gradient, but not always those of about 10%.", "Where the asymmetry is near 1, Vzz's sign and axis say little.", "The remaining notes are on the crystal's structure and ground state.", "Its volume ends 10% smaller than in the measured structure from which it began. The calculation leaves out thermal and zero-point expansion.", "In our tests on crystals of molecules, so narrow a gap in r²SCAN+rVV10 was typically 25 to 40% narrower than HSE06's, which may itself be too narrow."]}, "run_times": {"this_property": ["r²SCAN+rVV10 single point with electric field gradients (70 atoms, 72 k-points): 25 s on 16 vCPUs (AMD EPYC).", "r²SCAN+rVV10 single point (70 atoms, 72 k-points): 43 s on 16 vCPUs (AMD EPYC).", "Together these used 18 vCPU-minutes."]}}